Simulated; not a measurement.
{"formula": "Co3O4", "space_group": "Fd-3m", "property": "the electronic and static permittivities, Born charges and optical vibrations at Γ", "method": {"name": "the dielectric response, starting from the crystal as relaxed in r²SCAN+U (U = 2.3 eV on Co)", "program": "our DFT code", "run_in": "r²SCAN+U, with HSE06's ε∞", "as_run": ["Our DFT code calculated the vibrations at Γ and the Born charges in r²SCAN+U, from the forces and the Berry phases with atoms moved, for the relaxed crystal, in its magnetic order and averaged over that order's domains. Perturbation theory here doesn't take that functional with spin, so the electronic permittivity is HSE06's, on the same structure. In our tests HSE06's electronic permittivity was 5% below the measured one in MnO, and 7 to 25% below PBEsol+U's in four oxides."], "by_quantity": ["birefringence: HSE06, on the structure from r²SCAN+U, of the electrons alone, at long wavelengths; in size", "electronic permittivity: HSE06, on the structure from r²SCAN+U", "refractive index: HSE06, on the structure from r²SCAN+U, of the electrons alone, at long wavelengths"], "in_general": "Perturbation theory gives the electronic permittivity and, except in most magnets, the Born charges. Where it can't take the ground state's functional, another stands in. Harmonic vibrations give the ions' part. Against measurements, r²SCAN's electronic permittivity was typically 5% off (HSE06's 2%), at worst 31% high or 66% low, and the top frequency 3%. Across 120 crystals, r²SCAN's static permittivity was typically 4% off below 20, and 21% above. Our DFT code gives the electrons' response and force constants. A repeat uses VASP. Our own scripts take slopes where runs give only forces or Berry phases, impose symmetry and sum rules, find the modes, and apply Gonze and Lee's formulas."}, "notes": ["Our DFT code calculated the vibrations at Γ and the Born charges in r²SCAN+U, from the forces and the Berry phases with atoms moved, for the relaxed crystal, in its magnetic order and averaged over that order's domains. Perturbation theory here doesn't take that functional with spin, so the electronic permittivity is HSE06's, on the same structure. In our tests HSE06's electronic permittivity was 5% below the measured one in MnO, and 7 to 25% below PBEsol+U's in four oxides."], "values": {"electronic_permittivity": "5.86 (in HSE06, on the structure from r²SCAN+U)", "static_permittivity": 9.0, "refractive_index": "2.42 (in HSE06, on the structure from r²SCAN+U)", "birefringence": "0 (in HSE06, on the structure from r²SCAN+U)", "lowest_optical_vibration_at_Γ_in_cm⁻¹": "202 (in r²SCAN+U)", "highest_vibration_at_Γ_without_the_longitudinal_shift_in_cm⁻¹": "710 (in r²SCAN+U)", "highest_vibration_at_Γ_with_the_longitudinal_shift_in_cm⁻¹": 729}, "structure": {"origin_choice": 2, "cell": {"a": 8.084}, "sites": [["Co", "8a", 0.125, 0.125, 0.125], ["Co", "16d", 0.5, 0.5, 0.5], ["O", "32e", 0.2639, 0.2639, 0.2639]], "relaxed_in": "r²SCAN+U (U = 2.3 eV on Co)", "starting_structure": "a measured one from the Crystallography Open Database"}, "notes_on_the_results": {"notes": ["Electronic permittivity ε∞, with the ions held: 5.86. Well below the gap and above the vibrations, the mean gives a refractive index of 2.420.", "Born charges in e, as means over directions: Co1 +2.35, Co2 +2.50 (principal values +1.87, +1.87 and +3.74), O −1.83.", "Static permittivity, with the ions free and the cell held: 8.99. Of the 3.13 that the ions add to the mean, 1.79 comes from the vibration at 568 cm⁻¹ (kinetic energy 71% O and 29% Co), 0.62 from that at 224 cm⁻¹ (88% Co and 12% O) and 0.51 from that at 673 cm⁻¹ (84% O and 16% Co). The polar vibrations' mean frequency, weighted by what each adds and taken over inverse squares, is 392 cm⁻¹.", "Optical vibrations at Γ, without the longitudinal shift, in cm⁻¹: 202 (×3), 224* (×3), 244 (×3), 368 (×2), 399* (×3), 457 (×3), 480, 497 (×2), 531 (×2), 533 (×3), 533 (×3), 568* (×3), 630 (×3), 673* (×3), 697, 710. Those marked * are infrared-active. The lowest one's kinetic energy is 92% Co, and the highest one's 100% O. With the field that a long polar wave brings, the highest frequency in any direction is 729 cm⁻¹, and that vibration's kinetic energy is 76% O and 24% Co.", "For comparison, the crystal was relaxed again and calculated wholly in PBEsol, with a U of 3.32 eV on Co. Its volume there is 1.5% smaller. That gives a mean electronic permittivity of 8.13 and a static one of 11.1, with the lowest vibration at 197 cm⁻¹."]}, "run_times": {"this_calculation": ["Our DFT code, r²SCAN+U finite-difference Γ-point phonons with their ground state (28 atoms, 64 k-points, spin-polarised): 42 min on 16 vCPUs (AMD EPYC).", "Our DFT code, r²SCAN+U single point with Berry-phase polarisation, 12 runs (28 atoms, 5×5×5 k-mesh, spin-polarised): 2.6 to 10 min each on 16 vCPUs, summing to 71 min.", "Our DFT code, HSE06 single point (28 atoms, 25 k-points, spin-polarised): 4.1 min on 16 vCPUs (Intel Xeon).", "Our DFT code, HSE06 DFPT permittivity and Born charges with their ground state (28 atoms, 25 k-points, spin-polarised): 8.2 min on 32 vCPUs (AMD EPYC).", "Our DFT code, PBEsol+U single point, 2 runs (28 atoms, 32 k-points, spin-polarised): 26 to 31 s each on 4 vCPUs (Intel Xeon).", "Our DFT code, PBEsol+U single point (28 atoms, 196 k-points, spin-polarised): 20 s on 16 vCPUs (AMD EPYC).", "Our DFT code, PBEsol+U search for the lowest filling of the orbitals (28 atoms, 16 k-points, spin-polarised, light settings): 2.1 min on 4 vCPUs (Intel Xeon).", "Our DFT code, PBEsol+U relaxation (28 atoms, 32 k-points, spin-polarised, 5 steps): 29 s on 16 vCPUs (AMD EPYC).", "Our DFT code, PBEsol+U single point with band energies, 3 runs (28 atoms, 196 k-points, spin-polarised): from 29 s (bands at 35 k-points) to 36 s (bands at 48 k-points) on 16 vCPUs (AMD EPYC), summing to 99 s.", "Our DFT code, PBEsol+U DFPT Γ-point phonons, permittivity and Born charges with their ground state (28 atoms, 64 k-points, 128-point k-mesh for the field's response in a reduced basis, spin-polarised): 27 min on 16 vCPUs (AMD EPYC).", "Together these used 44 vCPU-hours."]}}